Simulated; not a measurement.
{"formula": "CaCoRuP2", "space_group": "I-4m2", "property": "relaxed structure and formation energy", "method": {"name": "r²SCAN", "program": "dft", "known_error": "On compounds other than oxides and halides in our tests, it missed measured formation enthalpies by 0.06 eV per atom and volumes by 1.6% on average. Its competing phases and elements may have used any of our builds. Put on one zero, their energies agreed within 0.13 meV per atom in nine of ten, but about one magnetic run in fifty ended in another state."}, "notes": ["A learned potential took the relaxation's first steps, and DFT finished it. No distortion of lower symmetry was looked for, except any that an order of spins or orbitals brings, so the crystal may be unstable against one.", "The hull is built from a list of measured and predicted phases of these elements, in the same method. Most of those were relaxed by a learned potential and then loosely by DFT, which in a few left the potential's cell as it was.", "In our tests the cohesive energies of 22 transition metals missed by 0.4 eV per atom on average, and a compound carries its elements' errors in proportion.", "The states at the Fermi level are averaged over about 0.1 eV.", "Our list of phases has no other structure of this formula, so none was compared.", "r²SCAN puts the magnetic metals Cr, Fe and Co too low in energy beside many of their compounds, so one that has been made can seem unstable, most of all where that element is among its competing phases. In our tests, the formation energies of CoSb, Co₂P, Zr₂Co, HfCo₂, FeGe, FeSi and Cr₃Si lay about 0.1 to 0.2 eV per atom above measured ones, but those of Pt's alloys with Cr or Fe (CrPt₃, FePt, FePt₃ and Fe₃Pt) lay about as far below."], "structure": {"cell": {"a": 3.828, "c": 10.902}, "sites": [["Ca", "2a", 0, 0, 0], ["Co", "2c", 0, 0.5, 0.25], ["Ru", "2d", 0, 0.5, 0.75], ["P", "4e", 0, 0, 0.36]], "relaxed_in": "r²SCAN", "before_relaxation": {"source": "a calculated one from the Open Quantum Materials Database", "space_group": "I-4m2", "cell": {"a": 3.914, "c": 9.922}, "sites": [["Ca", "2a", 0, 0, 0], ["Co", "2c", 0, 0.5, 0.25], ["Ru", "2d", 0, 0.5, 0.75], ["P", "4e", 0, 0, 0.3723]]}}, "values": {"formation_energy_eV_per_atom": -0.904, "energy_above_hull_meV_per_atom": 39, "cohesive_energy_eV_per_atom": 4.88, "band_gap_eV": 0.0, "states_at_fermi_level_per_eV_per_atom": 0.37, "unenhanced_sommerfeld_coefficient_mJ_per_K2_per_mol_of_atoms": 0.88, "density_g_per_cm3": 5.45, "volume_Å3_per_atom": 15.98, "magnetic_order": "none", "dimensions_of_bonding": 3, "is_polar": false, "nearest_neighbours_Å": {"Co–P": 2.26, "Ru–P": 2.26, "Ca–P": 3.11}, "neighbours": {"Ca": "8 P at 3.11 Å [distorted CaP₈ cube]", "Co": "4 P at 2.26 Å and 4 Ru at 2.71 Å [CoP₄ tetrahedron, angles 106 to 116°]", "Ru": "4 P at 2.26 Å and 4 Co at 2.71 Å [RuP₄ tetrahedron, angles 106 to 116°]", "P": "2 Co at 2.26 Å, 2 Ru at 2.26 Å and 4 Ca at 3.11 Å"}, "shortest_distances_of_other_pairs_Å": {"Ca–Co": 3.33, "Ca–Ru": 3.33, "Ca–Ca": 3.83, "Co–Co": 3.83, "Ru–Ru": 3.83}, "lowest_mixture_of_other_formulas": [{"formula": "CaCo2P2", "space_group": "I4/mmm", "share_of_atoms": 0.5, "formation_energy_eV_per_atom": -0.858, "structure_is_from": "the Materials Project"}, {"formula": "CaRu2P2", "space_group": "I4/mmm", "share_of_atoms": 0.5, "formation_energy_eV_per_atom": -1.028, "structure_is_from": "the Materials Project"}], "energy_above_that_mixture_meV_per_atom": 39}, "notes_on_the_results": {"notes": ["Through its 8 P, Ca shares faces with 4 Ca, edges with 4 Ca, 4 Co and 4 Ru, and corners with 8 Co and 8 Ru. Through its 4 P, Co shares edges with 4 Ca and 4 Ru, and corners with 8 Ca and 4 Co (Co–P–Co 116°). Through its 4 P, Ru shares edges with 4 Ca and 4 Co, and corners with 8 Ca and 4 Ru (Ru–P–Ru 116°).", "The formation energy is relative to fcc Ca, ferromagnetic fcc Co (lower in r²SCAN than its usual form), hcp Ru and black P (measured enthalpies usually start from red P or else from white P, which lies higher).", "No lower state came from starting with parallel or opposed spins."]}, "run_times": {"relaxation_and_ground_state": ["The learned potential PET-OMat, first guess at the structure, which DFT may not use (5 atoms): 9 s on 4 vCPUs (AMD EPYC).", "r²SCAN single point, 10 runs: from 6 s (5 atoms, 392 k-points, light settings) to 28 s (10 atoms, 200 k-points, spin-polarised, light settings) on 4 vCPUs (AMD EPYC), summing to 1.9 min.", "r²SCAN single point (10 atoms, 288 k-points, spin-polarised, light settings): 17 s on 16 vCPUs (AMD EPYC).", "r²SCAN relaxation, 2 runs (5 atoms, 512 k-points): 11 s (2 steps) and 20 s (10 steps) on 4 vCPUs (AMD EPYC).", "r²SCAN single point with band energies (5 atoms, 576 k-points, bands at 256 k-points): 16 s on 4 vCPUs (AMD EPYC).", "Together these used 16 vCPU-minutes."]}}